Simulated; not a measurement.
{"formula": "TaNb12Rh3", "space_group": "Pmmm", "property": "optical response and colour of a metal", "method": {"name": "r²SCAN", "program": "dft", "known_error": "In our tests on 21 metals, its reflectance near 633 nm missed the measured one by 4 percentage points in the median, but by 19 to 28 in copper, TiN and AuAl₂, and in an earlier test by 38 in VN."}, "notes": ["The spectrum is that of independent particles, without local fields or spin–orbit coupling. The free electrons' damping isn't calculated, but taken as 0.1 eV. The transitions between bands are smeared by 0.1 eV, and their lifetimes, which would smooth peaks and dips, are left out.", "A reflectance is a flat surface's at normal incidence, and the colour is that of its mirror reflection in daylight. They and ε are means over polarisations. The film is free-standing and has that mean ε, and the sunlight is AM1.5G. The sphere is far smaller than the wavelength, and a value for a range is a mean over photon energy.", "The lowest plasmon is taken as the first energy at which ε₁ rises through zero with an ε₂ under 2, or under 5 if that zero is sharp. The strongest peak of energy loss can lie far higher. Over 8 eV ε₁ often grazes zero, so the plasmon can be many eV wide, and another zero could have counted. Its energy hasn't been tested against measurement."], "structure": {"cell": {"a": 5.179, "b": 5.169, "c": 10.388}, "sites": [["Ta", "1a", 0, 0, 0], ["Nb", "2o", 0.5, 0.2531, 0], ["Nb", "2p", 0.5, 0.2502, 0.5], ["Nb", "2r", 0, 0.5, 0.1312], ["Nb", "2r", 0, 0.5, 0.3795], ["Nb", "4w", 0.2507, 0, 0.2517], ["Rh", "1c", 0, 0, 0.5], ["Rh", "2t", 0.5, 0.5, 0.2527]], "relaxed_in": "r²SCAN", "starting_structure": "a guess, made by putting other elements into another crystal's structure, and relaxing or resizing it with learned potentials"}, "values": {"unscreened_plasma_energy_of_free_electrons_eV": 3.2, "least_unscreened_plasma_energy_over_polarisations_eV": 2.56, "polarisation_of_plasmon_and_onset": "along b", "lowest_plasmon_eV": 10.45, "interband_onset_eV": null, "reflectance_percent": {"450 nm": 65, "550 nm": 67, "633 nm": 67, "650 nm": 67}, "permittivity_at_633_nm": {"ε1": -7.3, "ε2": 39}, "interband_ε2": {"0.5 eV": 107, "0.75 eV": 86, "1 eV": 74, "1.25 eV": 59, "1.5 eV": 48, "2 eV": 38, "3 eV": 17, "5 eV": 13}, "plasmonic_quality_−ε1/ε2_at_633_nm": 0.19, "colour_CIELAB": {"L*": 85, "a*": -1, "b*": 2, "C*": 2}, "sunlight_absorbed_by_an_opaque_piece_percent": 32, "daylight_through_a_10_nm_film_percent": 12, "width_of_hyperbolic_range_eV": 0.0, "absorption_of_a_small_sphere_in_water_um2_per_um3": {"400 to 700 nm": 9.9, "700 to 1350 nm": 2.7}, "mean_interband_ε2_from_800_to_2500_nm": 73}, "ground_state": {"method": "r²SCAN", "program": "dft", "energy_above_hull_meV_per_atom": 16, "magnetic_order": "none"}, "notes_on_the_results": {"notes": ["The free electrons' plasma energy is 3.20 eV (3.4 along a, 3.5 along b and 2.6 along c). The plasmon is given for light polarised along b, where the crystal conducts best. That polarisation's ε₁ first rises through zero at 0.65 eV, but with an ε₂ of 98 that is too damped to count as a plasmon. The lowest zero that is sharp, or has little loss, is the plasmon at 10.45 eV.", "For light polarised along b, the ε₂ of the transitions between bands is already over 1 at 0.3 eV, the lowest energy that is looked at, so no onset is given. A clear window, in which it stays under 1 just above the plasmon, is looked for only where the plasmon lies under 5 eV.", "The absorption of a small sphere of it in water has no strong, clear peak between 0.5 and 5 eV, but rises to 41 μm² per μm³ by 5 eV. The sphere's plasmon needs ε₁ near −3.5 and a small ε₂.", "From 0.93 eV to 1.22 eV, ε₁ is negative for one polarisation and positive for another, and that is the widest of several such stretches. But to count as hyperbolic it has to be larger in size than ε₂ in both, and no such range is 0.05 eV wide. Within that stretch it comes nearest at 1.02 eV, where ε is −1.6 + 76i along a, −6.6 + 77i along b and 5.4 + 67i along c."]}, "run_times": {"this_property": ["r²SCAN single point with independent-particle optics (16 atoms, 216 k-points, 275 bands, k·p interpolation between the k-points): 4.7 min on 4 vCPUs (AMD EPYC)."]}}